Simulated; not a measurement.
{"formula": "Tb2Se3", "space_group": "Pnma", "property": "relaxed structure and formation energy", "method": {"name": "r²SCAN", "program": "our DFT code", "known_error": "On compounds of trivalent lanthanides with 4f in the core in our tests, it missed measured volumes by 1.5% and five formation enthalpies by 0.1 eV per atom on average. Its competing phases and elements may have used any of our builds. Put on one zero, their energies agreed within 0.13 meV per atom in nine of ten, but about one magnetic run in fifty ended in another state."}, "notes": ["A learned potential took the relaxation's first steps, and DFT finished it. No distortion of lower symmetry was looked for, except any that an order of spins or orbitals brings, so the crystal may be unstable against one.", "The hull is built from a list of measured and predicted phases of these elements, in the same method. Most of those were relaxed by a learned potential and then loosely by DFT, which in a few left the potential's cell as it was.", "A label such as Tb1 counts that element's sites, in the structure's order.", "A real form can lie above another if it is made at high pressure or temperature. DFT can also misrank two forms, as r²SCAN puts rutile above anatase, and hcp Co above bcc.", "Tb is calculated as trivalent, with its 4f electrons held in the core, so their moment and levels are left out. Its PAW file is pslibrary's, regenerated with an added f projector that was set by agreement with VASP.", "Holding 4f in the core leaves false steps in formation energy from one lanthanide to the next. The energy above the hull mostly cancels these steps. A frozen 4f shell overstates the lanthanides' contraction. In our r²SCAN tests against measured cells, insulators' volumes were typically 2% too large with Pr or Nd and 1 to 2% too small with Dy to Tm, against 0.5% too large with Y, La or Lu."], "caution": "Some of these results are doubtful; see the notes after them.", "structure": {"cell": {"a": 11.151, "b": 4.032, "c": 11.003}, "sites": [["Tb", "4c", 0.0126, 0.25, 0.1871], ["Tb", "4c", 0.1931, 0.25, 0.5023], ["Se", "4c", 0.1188, 0.25, 0.944], ["Se", "4c", 0.2738, 0.25, 0.1953], ["Se", "4c", 0.4547, 0.25, 0.8739]], "relaxed_in": "r²SCAN", "before_relaxation": {"source": "a calculated one from the Materials Project", "space_group": "Pnma", "cell": {"a": 11.152, "b": 4.033, "c": 11.007}, "sites": [["Tb", "4c", 0.0124, 0.25, 0.1873], ["Tb", "4c", 0.1933, 0.25, 0.5023], ["Se", "4c", 0.1186, 0.25, 0.9441], ["Se", "4c", 0.2736, 0.25, 0.1954], ["Se", "4c", 0.4546, 0.25, 0.8741]]}}, "values": {"formation_energy_eV_per_atom": -2.188, "energy_above_hull_meV_per_atom": 13, "band_gap_eV": 0.64, "gap_is_direct": true, "least_direct_gap_eV": 0.64, "density_g_per_cm3": 7.45, "volume_Å3_per_atom": 24.73, "magnetic_order_without_4f_moments": "none", "dimensions_of_bonding": 3, "is_polar": false, "nearest_neighbours_Å": {"Tb–Se": 2.88}, "neighbours": {"Tb1": "7 Se at 2.88 to 2.96 Å", "Tb2": "8 Se (7 at 2.95 to 2.99 and 1 at 3.49 Å)", "Se1": "5 Tb (2 at 2.88, 1 at 2.92 and 2 at 2.98 Å)", "Se2": "5 Tb (4 at 2.91 to 2.96 and 1 at 3.49 Å)", "Se3": "5 Tb (2 at 2.90, 2 at 2.96 and 1 at 2.99 Å)"}, "lowest_mixture_of_other_formulas": [{"formula": "Tb5Se7", "space_group": "C2/m", "share_of_atoms": 0.72, "formation_energy_eV_per_atom": -2.182, "structure_is_by_analogy": true}, {"formula": "Tb5Se9", "space_group": "P-4", "share_of_atoms": 0.28, "formation_energy_eV_per_atom": -1.976, "structure_is_by_analogy": true}], "energy_above_that_mixture_meV_per_atom": -64}, "notes_on_the_results": {"notes": ["With a gap as narrow as this crystal's, r²SCAN can put the wrong valley lowest, as it does in Ge.", "Through its 7 Se, Tb1 shares faces with 2 Tb, edges with 8 Tb, and corners with 6 Tb. Through its 8 Se, Tb2 shares faces with 4 Tb, edges with 6 Tb, and corners with 8 Tb.", "The formation energy is relative to hcp Tb (taken without spin, though weak 5d moments would lower that metal by about 20 meV per atom in r²SCAN with 4f frozen) and trigonal Se.", "The crystal lies 13 meV per atom above another structure of this formula, one built by analogy with a form of Y₂Se₃, in space group Fddd. That structure has a formation energy of −2.201 eV per atom and 29.4 Å³ per atom, and is listed with 20 atoms in its primitive cell. On its own mesh of k-points, that structure's gap is 1.7 eV in r²SCAN.", "The relaxed crystal is itself among the listed phases, one from the Materials Project, and the Materials Project or the COD lists a sample in its space group.", "No moments survive from a start with parallel spins.", "The band gap is direct, at Γ.", "At its size, the gap in r²SCAN is typically 20 to 40% too narrow, by our tests, and can be under half the real one."]}, "run_times": {"relaxation_and_ground_state": ["The learned potential PET-OMat, first guess at the structure, which DFT may not use (20 atoms): 13 s on 4 vCPUs (AMD EPYC).", "Our DFT code, r²SCAN single point, 2 runs (20 atoms): 38 s (20 k-points, spin-polarised) and 51 s (90 k-points) on 4 vCPUs (AMD EPYC).", "Our DFT code, r²SCAN single point (20 atoms, 96 k-points): 25 s on 16 vCPUs (AMD EPYC).", "Our DFT code, r²SCAN relaxation (20 atoms, 40 k-points, 5 steps): 22 s on 16 vCPUs (AMD EPYC).", "Our DFT code, r²SCAN single point with band energies (20 atoms, 60 k-points, bands at 65 k-points): 40 s on 16 vCPUs (AMD EPYC).", "Our DFT code, r²SCAN single point with band energies (20 atoms, 60 k-points, bands at 4 k-points): 33 s on 4 vCPUs (AMD EPYC).", "Together these used 32 vCPU-minutes."]}}